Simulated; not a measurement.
{"formula": "MgCd7O8", "space_group": "P3m1", "property": "point defect", "of": {"defect": "Li on Cd's site", "site": ["Cd", "1b", "1/3", "2/3", 0.4919]}, "method": {"name": "HSE06 supercell at one k-point, with the atoms held where r²SCAN left them after a search in PBEsol, and corrected for its size", "program": "VASP 6.6.1, with our DFT code for the band gap and the permittivities, and pydefect 0.10.1 for the correction", "known_error": "Only two deep acceptors' levels were checked, which were 0.06 and 0.13 eV deeper than measured; it binds localised holes less deeply than our study in r²SCAN, by up to 2 eV in the widest gaps."}, "notes": ["Charges from +1 to −1 were calculated, in a supercell of 96 atoms whose images lie 11.2 Å apart. There, at one mean-value k-point, away from Γ, VASP relaxed twelve defect structures with PBEsol, and then, with r²SCAN, the best at each charge that the defect held. A relaxation stops, often at its first step in the second functional, once it is predicted to gain under 4 meV more in the first or 8 meV in the second, and that gain is counted. One that runs out of steps may have up to 50 meV left. The size correction (after Kumagai and Oba) uses a static permittivity of 9.7 to 11.0 by axis, from our DFT code's perturbation theory with r²SCAN. That functional gives this crystal a direct gap of only 0.51 eV, so the permittivity is a rough one, from a coarse k-mesh that avoids the points of high symmetry. Of three sites it is on the one that is lowest at a charge of −1, by 0.04 and 0.12 eV in PBEsol. Its other charges were started only there, and on another site its levels may differ.", "This Li has no valence electron left to give once the defect's charge is −1, so at +1 the further holes are on the host's atoms. Only the nearest neighbours are listed, so longer bonds may be left out.", "The remaining notes are on the crystal's structure and ground state.", "The gap of an oxide of Zn, Cd, In or tetravalent Sn in r²SCAN is often half the real one."], "caution": "Some of these results are doubtful; see the notes after them.", "values": {"host_band_gap_eV": 1.46, "stable_charges": [1, -1], "further_charges_may_be_stable": true, "transition_levels": [{"charges": "+1/-1", "above_valence_band_eV": 0.4, "below_conduction_band_eV": 1.05}]}, "structure": {"cell": {"a": 7.184, "c": 5.597}, "sites": [["Mg", "1a", 0, 0, 0], ["Cd", "1b", "1/3", "2/3", 0.4919], ["Cd", "3d", 0.5026, 0.4974, 0.9916], ["Cd", "3d", 0.8376, 0.1624, 0.498], ["O", "1a", 0, 0, 0.3512], ["O", "1b", "1/3", "2/3", 0.8873], ["O", "3d", 0.5019, 0.4981, 0.3877], ["O", "3d", 0.8464, 0.1536, 0.8947]], "relaxed_in": "r²SCAN", "starting_structure": "a calculated one, made by putting other elements into a structure from the Materials Project or the Crystallography Open Database and relaxing it with the learned potential PET-OMat"}, "ground_state": {"method": "r²SCAN", "program": "our DFT code", "energy_above_hull_meV_per_atom": 89, "magnetic_order": "none"}, "notes_on_the_results": {"notes": ["VASP then ran HSE06 on three of the defect's structures and on the perfect cell, with the atoms held. Those are the states that were stable in r²SCAN or might become so, and the hybrid hasn't tested any other charge. The valence-band top is the perfect cell's highest level, moved by r²SCAN's step from its k-point to the true top, and the gap of 1.5 eV is HSE06's by our DFT code.", "As the Fermi level rises through the gap, the defect's charge goes from +1 to −1. (+1/−1) lies 0.40 eV above the valence-band top and 1.05 eV below the conduction-band bottom. It takes more than one electron at once, but there the charge 0 lies 0.08 eV higher, so near that a negative U isn't shown.", "Counting from the valence-band top, the study from r²SCAN's energies, in the same gap, has (+1/0) unsettled at 0.11 eV; (0/−1) at 0.44 eV. That study's energy at a charge of 0 isn't plain r²SCAN's, whose self-interaction tends to spread a carrier. The trapped hole's energy is taken from its orbital, as calculated in the same structure without that carrier.", "At a charge of −1, it has 4 O at 2.01 Å, where Cd had 4 O at 2.18 to 2.21 Å. At a charge of +1, it has 4 O at 1.88 to 1.94 Å, where Cd had 4 O at 2.18 to 2.21 Å, and lies 0.4 Å off the site, and 2 O atoms have moved 1.1 Å off their sites, and two O have formed a bond of 1.52 Å.", "At a charge of +1, HSE06 leaves a force of 0.8 eV/Å, net of any in the perfect cell, on an atom, so that state might gain up to some tenths of an eV by relaxing. With self-interaction taken out, the study in r²SCAN traps a hole 0.44 eV from the valence-band top, at a charge of 0. Methods can differ by half an eV or more on such a carrier, even on one structure."]}, "run_times": {"this_property": ["Our DFT code, r²SCAN single point (16 atoms, 48 k-points): 10 s on 4 vCPUs (Intel Xeon).", "Our DFT code, HSE06 single point (16 atoms, 80 k-points): 66 s on 16 vCPUs (AMD EPYC).", "Our DFT code, r²SCAN single point with band energies (16 atoms, 96 k-points, bands at 4 k-points): 20 s on 4 vCPUs (AMD EPYC).", "Our DFT code, r²SCAN DFPT permittivity and Born charges with their ground state (16 atoms, 36 k-points): 3.5 min on 16 vCPUs (AMD EPYC).", "Our DFT code, r²SCAN DFPT Γ-point phonons with their ground state (16 atoms, 36 k-points): 27 min on 16 vCPUs (AMD EPYC).", "pydefect, finite-size charge corrections, 17 runs: 2 to 4 s each on 4 vCPUs, summing to 46 s.", "Its runs, timed or not, include those on the perfect crystal, and the semilocal search for the defect's structures."]}}